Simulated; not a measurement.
{"formula": "Ca2Zn5Ge3", "space_group": "Ibam", "property": "orbital make-up of the electronic states", "method": {"name": "r²SCAN, with Löwdin's projections of the states", "program": "our DFT code", "known_error": "In our tests on 61 crystals, our DFT code and VASP agreed within 0.05 eV on a centre and 1 point on a share nine times in ten, but another choice of orbitals often changes a share by 10 to 60% of itself, and typically moves a centre by 0.1 eV, or by 0.3 for an early metal's d and 0.7 for a metal's p."}, "notes": ["Our DFT code projects the states on free atoms' orbitals, made orthogonal by Löwdin's method, and our own script averages over energy, so counts and shares are approximate.", "A shell's centre is the mean energy of the middle 80% of its filled states, over all its element's atoms, and its marks are the means around their 10% and 90% points. Its count includes its share of the bonds, so a formally empty shell has one too.", "In our tests against measurement (in arXiv:1505.05245 and arXiv:2007.11150), r²SCAN put the d states of Zn and Cd 1.6 to 3.2 eV too high.", "Energies are from the Fermi level, and states are counted down to −17 eV. A shell may have gaps between its marks, so its centre is a mean and needn't be a level. Weight in a distant band can pull a mark far out, and the centre too.", "Densities of states are of both spins, and are converged to about 5%, except beside narrow peaks and in dips. Those at the Fermi level are averaged over about 0.1 eV, so beside a steep edge they take in its tail.", "The rest of the states lies in shells that aren't named, such as most elements' outer s, or in no orbital, as between the atoms. Most metals' empty p shells aren't projected on, so their neighbours' counts and shares take in part of that weight.", "The empty d shell of Ca is projected on for the shares, and not for the counts.", "The d shell of Ca is wide enough to take in part of the neighbours' states, so its weight at the Fermi level can be too high."], "structure": {"cell": {"a": 10.812, "b": 11.781, "c": 5.851}, "sites": [["Ca", "8j", 0.2456, 0.3755, 0], ["Zn", "4a", 0, 0, 0.25], ["Zn", "8g", 0, 0.2418, 0.25], ["Zn", "8j", 0.1313, 0.6293, 0], ["Ge", "4b", 0.5, 0, 0.25], ["Ge", "8j", 0.1429, 0.1233, 0]], "relaxed_in": "r²SCAN", "starting_structure": "a calculated one from the Alexandria database"}, "values": {"filled_shells": {"Zn 3d": {"electrons_per_atom": 10.0, "centre_eV": -7.82, "lower_mark_eV": -8.2, "upper_mark_eV": -7.3}, "Ge 4s": {"electrons_per_atom": 1.7, "centre_eV": -8.9, "lower_mark_eV": -11.0, "upper_mark_eV": -3.8}, "Ge 4p": {"electrons_per_atom": 4.1, "centre_eV": -3.09, "lower_mark_eV": -6.8, "upper_mark_eV": -1.0}}, "states_at_the_fermi_level_per_eV_per_atom": 0.16, "mean_states_per_eV_per_atom_in_ranges_from_the_fermi_level": {"−1.5 to 0 eV": 0.29, "−0.3 to 0 eV": 0.21, "0 to 0.3 eV": 0.14, "0 to 1.5 eV": 0.26}, "shares_at_the_fermi_level_percent": {"Ge 4p": 35, "Ca 3d": 22, "Ge 4s": 4, "Zn 3d": 2, "the rest": 38}, "states_at_the_fermi_level_per_eV_per_atom_of_its_element": {"Ca 3d": 0.17, "Zn 3d": 0.006, "Ge 4s": 0.019, "Ge 4p": 0.18}}, "ground_state": {"method": "r²SCAN", "program": "our DFT code", "energy_above_hull_meV_per_atom": 9, "magnetic_order": "none"}, "notes_on_the_results": {"notes": ["Within 1.5 eV of the Fermi level the density of states, per eV and atom and averaged over about 0.1 eV, is highest (0.47) at the upper end of that range. Within 1.5 eV of the Fermi level it is lowest (0.14) at +0.20 eV."]}, "run_times": {"this_property": ["Our DFT code, r²SCAN single point with density of states, 2 runs (20 atoms, 7×7×7 k-mesh, 13×13×13 k-mesh for the density of states): 4.4 to 7.0 min each on 16 vCPUs (Intel Xeon).", "Of these, the runs added for the analysis of the shells (methods run: r²SCAN) used 71 vCPU-minutes.", "Of these, the runs added for the analysis of the Fermi level (methods run: r²SCAN) used 1.9 vCPU-hours.", "A calculation may also rest on runs that weren't added for it."]}}